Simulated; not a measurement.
{"formula": "Ru2AlSn", "space_group": "Fm-3m", "property": "surface energy and work function", "of": {"face": "(1 1 0)", "termination": "Ru2AlSn, with Ru2AlSn at 2.19 Å beneath it as cut"}, "method": {"name": "r²SCAN on a slab", "program": "dft", "known_error": "In our r²SCAN tests, work functions were 0.2 eV too low on average and up to 0.7 (37 faces of 16 crystals), and five elements' mean surface energies within 21% of measurement; compounds' are untested."}, "notes": ["The surface stress is rough: in our test on one face of a metal, it went from 0.8 to 1.9 N/m with the mesh and the thickness.", "The cut breaks 14.8 Al–Sn (3.09 Å), 14.8 Ru–Al (2.68 Å), 14.8 Ru–Ru (3.09 Å) and 14.8 Ru–Sn (2.68 Å) bonds per nm², for the two new faces together.", "The slab is bare and stoichiometric. A learned potential (PET-OMat) chose its cut and starting positions, from which r²SCAN relaxed it. A reconstruction may have been missed, and no other thickness was tried.", "The values leave out spin–orbit coupling."], "structure": {"cell": {"a": 6.186}, "sites": [["Ru", "8c", 0.25, 0.25, 0.25], ["Al", "4a", 0, 0, 0], ["Sn", "4b", 0.5, 0.5, 0.5]], "relaxed_in": "r²SCAN", "starting_structure": "a calculated one from the Alexandria database", "slab": {"atoms": 28, "thickness_A": 15.3, "surface_cell": {"a": 4.37, "b": 6.19, "gamma": 90.0}}}, "values": {"surface_energy_J_per_m2": 1.87, "work_function_eV": 4.65, "tensile_surface_stress_averaged_over_directions_N_per_m": 3.4, "outer_atoms_move_out_from_slab_middle_A": {"Al": -0.1, "Sn": 0.18, "Ru": -0.07}}, "ground_state": {"method": "r²SCAN", "program": "dft", "energy_above_hull_meV_per_atom": 4, "magnetic_order": "none"}, "run_times": {"this_property": ["The learned potential PET-OMat, first guess at the structure, which DFT may not use (4 atoms): 5 s on 4 vCPUs (AMD EPYC).", "The learned potential PET-OMat, screening and relaxations of candidate slabs, 3 runs (at most 112 atoms): from 22 s (1 face) to 62 s (8 faces) on 16 vCPUs, summing to 1.9 min.", "r²SCAN relaxation in a fixed cell, 7 runs (cell with vacuum): from 8 s (16 atoms, 81 k-points, 5 steps) to 47 s (20 atoms, 81 k-points, 6 steps) on 16 vCPUs, summing to 3.6 min.", "r²SCAN single point, 7 runs: from 14 s (8 atoms, 1,976 k-points) to 83 s (32 atoms, 104 k-points, cell with vacuum) on 16 vCPUs, summing to 5.0 min.", "r²SCAN single point, 5 runs: from 16 s (4 atoms, 3,211 k-points) to 29 s (4 atoms, 3,510 k-points) on 4 vCPUs (AMD EPYC), summing to 1.8 min.", "Together these used 2.9 vCPU-hours.", "These runs were for 7 cuts of its faces together."]}}